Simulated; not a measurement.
{"formula": "C24H30N4NiO2", "space_group": "P-1", "property": "orbital make-up of the electronic states", "method": {"name": "r²SCAN+rVV10, with Löwdin's projections of the states", "program": "our DFT code", "known_error": "In our tests on 61 crystals, our DFT code and VASP agreed within 0.05 eV on a centre and 1 point on a share nine times in ten, but another choice of orbitals often changes a share by 10 to 60% of itself, and typically moves a centre by 0.1 eV, or by 0.3 for an early metal's d and 0.7 for a metal's p."}, "notes": ["Our DFT code projects the states on free atoms' orbitals, made orthogonal by Löwdin's method, and our own script averages over energy, so counts and shares are approximate.", "A shell's centre is the mean energy of the middle 80% of its filled states, over all its element's atoms, and its marks are the means around their 10% and 90% points. Its count includes its share of the bonds, so a formally empty shell has one too.", "Energies are from the valence-band top, and states are counted down to −12 eV. A shell may have gaps between its marks, so its centre is a mean and needn't be a level. Weight in a distant band can pull a mark far out, and the centre too.", "The shares of the highest filled and the lowest empty state are means over any states that are degenerate with them. Those within 0.3 eV can differ, since a flatter band nearby can outweigh that state.", "The rest of the states lies in shells that aren't named, such as most elements' outer s, or in no orbital, as between the atoms. Most metals' empty p shells aren't projected on, so their neighbours' counts and shares take in part of that weight.", "The remaining notes are on the crystal's structure and ground state.", "In a crystal of molecules, the gap in r²SCAN+rVV10 was typically 35 to 45% narrower than by G₀W₀ in our tests."], "caution": "Some of these results are doubtful; see the notes after them.", "structure": {"cell": {"a": 5.976, "b": 9.232, "c": 10.243, "alpha": 81.23, "beta": 77.52, "gamma": 82.41}, "sites": [["N", "2i", 0.2381, 0.8419, 0.0117], ["N", "2i", 0.3857, 0.8009, 0.8938], ["H", "2i", 0.01, 0.6572, 0.9684], ["H", "2i", 0.0754, 0.4893, 0.5922], ["H", "2i", 0.0935, 0.1744, 0.5108], ["H", "2i", 0.1307, 0.4885, 0.1728], ["H", "2i", 0.1954, -0.0115, 0.564], ["H", "2i", 0.222, 0.7282, 0.3391], ["H", "2i", 0.2749, 0.1801, 0.2093], ["H", "2i", 0.3448, 0.1333, 0.5825], ["H", "2i", 0.3389, 0.2693, 0.8987], ["H", "2i", 0.4246, 0.6231, 0.4992], ["H", "2i", 0.3763, 0.0678, 0.0808], ["H", "2i", 0.4358, 0.2307, 0.3619], ["H", "2i", 0.4703, 0.0192, 0.2362], ["H", "2i", 0.46, 0.399, 0.9638], ["H", "2i", 0.5098, 0.5954, 0.2138], ["Ni", "1a", 0, 0, 0], ["C", "2i", 0.0221, 0.568, 0.7853], ["C", "2i", 0.032, 0.1111, 0.7258], ["C", "2i", 0.1005, 0.6502, 0.8656], ["C", "2i", 0.1359, 0.5564, 0.6529], ["C", "2i", 0.1664, 0.7931, 0.2526], ["C", "2i", 0.1727, 0.1021, 0.5866], ["C", "2i", 0.2971, 0.7711, 0.1244], ["C", "2i", 0.2984, 0.7243, 0.8144], ["C", "2i", 0.3312, 0.6304, 0.6018], ["C", "2i", 0.4123, 0.7133, 0.6804], ["C", "2i", 0.4246, 0.1113, 0.1626], ["C", "2i", 0.4877, 0.333, 0.8812], ["O", "2i", 0.1129, 0.0251, 0.8189]], "relaxed_in": "r²SCAN+rVV10", "starting_structure": "a measured one from the Crystallography Open Database"}, "values": {"filled_shells": {"N 2p": {"electrons_per_atom": 3.3, "centre_eV": -5.51, "lower_mark_eV": -10.1, "upper_mark_eV": -0.7}, "H 1s": {"electrons_per_atom": 0.7, "centre_eV": -6.22, "lower_mark_eV": -9.7, "upper_mark_eV": -4.1}, "Ni 3d": {"electrons_per_atom": 8.5, "centre_eV": -1.19, "lower_mark_eV": -4.5, "upper_mark_eV": -0.2}, "C 2p": {"electrons_per_atom": 2.8, "centre_eV": -5.69, "lower_mark_eV": -9.5, "upper_mark_eV": -2.1}, "O 2p": {"electrons_per_atom": 4.7, "centre_eV": -5.19, "lower_mark_eV": -9.3, "upper_mark_eV": -1.9}}, "shares_within_0.3_eV_of_the_valence_band_top_percent": {"C 2p": 32, "Ni 3d": 31, "N 2p": 26, "O 2p": 7, "H 1s": 2, "the rest": 3}, "shares_within_0.3_eV_of_the_conduction_band_bottom_percent": {"Ni 3d": 54, "O 2p": 14, "N 2p": 11, "C 2p": 9, "H 1s": 1, "the rest": 10}, "shares_of_the_highest_filled_state_percent": {"Ni 3d": 48, "C 2p": 22, "N 2p": 17, "O 2p": 11, "H 1s": 1, "the rest": 2}, "shares_of_the_lowest_empty_state_percent": {"Ni 3d": 52, "O 2p": 13, "C 2p": 12, "N 2p": 11, "H 1s": 2, "the rest": 10}}, "ground_state": {"method": "r²SCAN+rVV10", "program": "our DFT code", "energy_above_hull_meV_per_atom": 182, "magnetic_order": "none"}, "notes_on_the_results": {"notes": ["What a shell has below the lowest energy that is counted, as in the 2s bands of N, O and F, is left out, so its count can be short. That limit may run through a band here, so the marks and centres of N 2p may depend on it.", "The remaining notes are on the crystal's structure and ground state.", "Its volume ends 6% smaller than in the measured structure from which it began. The calculation leaves out thermal and zero-point expansion."]}, "run_times": {"this_property": ["Our DFT code, r²SCAN+rVV10 single point with density of states (61 atoms, 45 k-points, 360-point k-mesh for the density of states): 2.1 min on 16 vCPUs (AMD EPYC)."]}}